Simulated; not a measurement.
{"material": "amorphous W₆₁Si₁₇Zr₁₃Ti₉", "nominal_atomic_percent": {"Si": 17.0, "Ti": 9.0, "W": 61.0, "Zr": 13.0}, "how_its_cells_were_made": "The learned potential PET-MAD-S 1.6 cooled 6 melts of about 100 atoms (starting temperature 3000 to 3600 K) at 33 to 40 K/ps, with its pressure corrected to DFT's, to 45% of their starting temperature, and then to 300 K in a few ps. VASP, in r²SCAN at one k-point, without spin, then relaxed each glass's atoms and volume at 0 K. So fast a quench leaves more disorder than a real glass has, and the composition may really crystallise or unmix.", "cell": "Number 4 of 6. One cell's values scatter about the glass's.", "atoms_in_the_cell": {"Si": 17, "Ti": 9, "W": 61, "Zr": 13}, "structure": {"method": "A learned potential's quench, relaxed in r²SCAN by VASP.", "cubic_cell_side_angstrom": 11.838, "positions_angstrom": {"Si": [[8.2, 9.34, 5.32], [7.17, 0.77, 0.09], [5.88, 7.89, 1.57], [1.53, 0.98, 3.62], [6.96, 5.6, 7.18], [11.76, 10.77, 3.08], [5.83, 0.95, 4.81], [4.99, 9.53, 10.98], [10.35, 2.98, 8.76], [10.12, 4.79, 5.54], [9.57, 7.03, 9.94], [2.15, 6.82, 10.36], [0.3, 9.94, 8.24], [9.18, 9.1, 0.83], [11.16, 11.81, 11.02], [4.36, 8.49, 4.0], [7.39, 3.46, 11.08]], "Ti": [[6.26, 10.27, 4.0], [10.2, 0.91, 3.72], [7.7, 3.36, 8.61], [4.41, 6.35, 7.98], [11.01, 7.53, 7.66], [3.22, 4.25, 3.85], [1.8, 11.5, 10.25], [5.48, 6.19, 3.39], [8.82, 2.7, 1.27]], "W": [[5.08, 3.67, 7.85], [9.94, 9.74, 10.02], [3.34, 1.89, 8.96], [1.77, 6.91, 7.86], [7.67, 5.29, 4.47], [8.45, 0.96, 7.98], [9.94, 6.66, 0.61], [2.98, 8.95, 9.19], [5.99, 3.38, 3.45], [11.36, 4.35, 1.09], [5.67, 8.47, 8.78], [1.45, 8.99, 6.23], [2.39, 9.06, 11.83], [4.3, 4.46, 1.48], [6.22, 7.65, 5.64], [1.8, 2.92, 1.99], [8.33, 0.11, 5.32], [4.47, 0.03, 11.55], [11.76, 5.61, 10.02], [10.05, 2.3, 6.34], [2.3, 11.45, 7.56], [9.55, 10.55, 7.41], [10.83, 9.34, 5.23], [11.12, 0.44, 8.63], [0.36, 6.54, 5.22], [9.36, 7.16, 5.3], [5.85, 2.55, 0.89], [4.01, 8.93, 6.67], [4.51, 11.11, 8.78], [9.59, 4.4, 10.81], [7.45, 0.89, 2.75], [8.01, 7.85, 2.98], [10.11, 5.53, 3.07], [3.36, 6.92, 2.01], [4.04, 9.84, 1.86], [3.14, 6.71, 5.21], [9.1, 10.35, 3.13], [2.11, 4.81, 0.06], [5.91, 1.69, 9.97], [1.2, 5.7, 2.89], [9.41, 5.31, 8.03], [7.08, 5.82, 9.79], [3.22, 2.32, 11.63], [2.07, 11.45, 1.47], [8.93, 3.08, 3.96], [1.0, 2.19, 7.67], [2.47, 4.46, 9.26], [7.11, 2.98, 6.0], [10.76, 8.09, 2.82], [0.19, 8.34, 10.26], [5.82, 1.09, 7.36], [7.37, 8.05, 11.13], [9.13, 1.51, 10.51], [6.56, 10.43, 6.88], [0.07, 4.67, 7.39], [0.72, 7.03, 0.73], [5.02, 4.18, 10.51], [5.13, 4.9, 5.59], [2.55, 4.47, 6.65], [9.27, 11.68, 0.86], [11.67, 9.81, 0.73]], "Zr": [[7.24, 10.81, 9.78], [1.65, 8.75, 3.24], [4.63, 6.85, 11.18], [8.16, 8.1, 7.91], [7.31, 5.42, 1.14], [3.3, 1.97, 5.68], [4.2, 1.15, 2.6], [3.46, 11.0, 4.83], [0.33, 3.28, 4.58], [0.22, 0.02, 5.81], [0.47, 2.62, 10.62], [6.76, 10.32, 1.21], [11.55, 1.3, 1.41]]}}, "density": {"method": "The volume that VASP's r²SCAN gave after the learned potential's quench.", "known_error": "Against 31 measured amorphous metals it was 3% high on average, and its root-mean-square error in a change was 9%.", "g_per_cm3": 13.3}, "resistivity": {"method": "Calculated by the Kubo–Greenwood formula, in r²SCAN without spin, by our plane-wave PAW DFT code, at 500 eV on a shifted 3×3×3 mesh. The formula's delta function is broadened to a half-width of 0.1 eV at 1/e of its height. The conductivity is averaged over the axes. The structure is VASP's relaxed one, with no thermal motion, so the temperature enters only by the Fermi function. Spin–orbit coupling, localisation beyond the cell, and a real sample's impurities, voids and surfaces are left out.", "known_error": "It narrowly missed our bar on 93 measured amorphous metals with under 40% of Mn, Fe and Co. It was about 10% low on average, and the root-mean-square error of the logarithm was 26% (32% among films), against 53% for one constant. By a split made afterwards, the 71 that are based on transition metals give 21% against 28%, with 83% of clearly different pairs in the right order, where our bar is 85%. All ten that measure over 300 µΩ cm came out at 0.4 to 0.7 of that. Only one of the 93 held nitrogen, and none was a boride or phosphide of an early transition metal.", "at_300_k_microohm_cm": 177.0, "at_other_broadenings_microohm_cm": {"0.05 eV": 176.0, "0.2 eV": 178.0, "0.4 eV": 165.0}, "notes_on_the_results": {"cautions": ["Among the checked alloys that were calculated at 100 to 200 µΩ cm, one constant did as well as this method (22%), so a small difference from another such alloy may not be real."]}}, "density_of_states": {"method": "Our sums over the same levels, in r²SCAN without spin, by our plane-wave PAW DFT code, each broadened by exp(−x²/s²) with s = 0.15 eV, and counting both spins.", "known_error": "It wasn't checked against measurements. A measured Sommerfeld coefficient is larger than the bare one, by the electrons' coupling to vibrations and spins.", "at_the_fermi_level_per_ev_and_atom": 0.64}, "run_times": ["r²SCAN ground state and Kubo–Greenwood sums in our DFT code (100 atoms): 258 s on 16 vCPUs (AMD EPYC)."]}